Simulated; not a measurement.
{"formula": "CsCdInTe3", "space_group": "C2/c", "property": "relaxed structure and ground state", "method": {"name": "AM05", "program": "VASP 6.6.1", "in_general": "The crystal is relaxed with density functional theory in VASP, a plane-wave PAW code, using AM05, a GGA functional, with spin. DFT starts from a learned potential's guess (PET-MAD or PET-OMat) where that lies near the starting structure, and from the starting structure too where the guess goes far. A few collinear magnetic orders are tried wherever a moment survives, and the relaxation keeps the starting symmetry unless such an order lowers it. All this is at 0 K, for perfectly ordered crystals, without zero-point energy, spin–orbit coupling, a Hubbard U or long-range dispersion forces. VASP gives the energies, forces and stresses, and our own optimiser moves the atoms and the cell, with the stress corrected for the finite cutoff.", "caveats": ["Spin–orbit coupling, which is left out, may narrow this gap. In our tests on 257 tellurides, pooled over methods from PBE and r²SCAN to hybrids and G₀W₀, it took 0.2 eV off the gap in the median, and up to 0.6."]}, "structure": {"cell": {"a": 12.684, "b": 12.686, "c": 24.62, "beta": 97.41}, "sites": [["Cs", "8f", 0.082, 0.3114, 0.0771], ["Cs", "8f", 0.1672, 0.0623, 0.4228], ["Cd", "4e", 0, 0.4398, 0.25], ["Cd", "4e", 0, 0.9354, 0.25], ["Cd", "8f", 0.2477, 0.3124, 0.7497], ["In", "8f", 0.0322, 0.3122, 0.8773], ["In", "8f", 0.2181, 0.0621, 0.623], ["Te", "8f", 0.0751, 0.1867, 0.553], ["Te", "8f", 0.0983, 0.0722, 0.1806], ["Te", "8f", 0.1169, 0.4471, 0.68], ["Te", "8f", 0.1329, 0.3033, 0.3198], ["Te", "8f", 0.1523, 0.1778, 0.8196], ["Te", "8f", 0.1751, 0.4367, 0.9472]], "relaxed_in": "AM05", "starting_structure": "a measured one from the Crystallography Open Database", "before_relaxation": {"space_group": "C2/c", "cell": {"a": 12.523, "b": 12.517, "c": 24.441, "beta": 97.38}, "sites": [["Cs", "8f", 0.0813, 0.3122, 0.0762], ["Cs", "8f", 0.1681, 0.0627, 0.4238], ["Cd", "4e", 0, 0.4395, 0.25], ["Cd", "4e", 0, 0.9357, 0.25], ["Cd", "8f", 0.2478, 0.3127, 0.75], ["In", "8f", 0.0321, 0.3124, 0.8782], ["In", "8f", 0.218, 0.0625, 0.6221], ["Te", "8f", 0.0756, 0.1875, 0.552], ["Te", "8f", 0.0979, 0.0718, 0.1795], ["Te", "8f", 0.1172, 0.4477, 0.6793], ["Te", "8f", 0.1331, 0.3033, 0.3205], ["Te", "8f", 0.1525, 0.1774, 0.8206], ["Te", "8f", 0.1746, 0.4374, 0.9479]]}}, "values": {"volume_Å3_per_atom": 40.92, "density_g_per_cm3": 5.02, "formation_energy_eV_per_atom": -0.624, "band_gap_eV": 1.29, "least_direct_gap_eV": 1.29, "magnetic_order": "none"}, "measured": ["Measured at an unlisted temperature: a = 12.523 Å, b = 12.517 Å, c = 24.441 Å and β = 97.38° (Li et al., Chemistry of Materials, 2013; COD 4001777). The relaxed volume is 3.4% larger. In the measured cell, the relaxed fractional coordinates put every atom within 0.03 Å of its measured place."], "notes_on_the_results": {"notes": ["Relaxed CsCdInTe₃: space group C2/c, 48 atoms in the primitive cell, 40.92 Å³ per atom, 5.02 g/cm³", "Neighbours: Cs1 and Cs2 have 8 Te (6 at 3.88 to 3.96 and 2 at 4.50 to 4.55 Å) and 2 Cs at 4.47 to 4.50 Å. Cd1, Cd2 and Cd3 have 4 Te at 2.81 to 2.84 Å [CdTe₄ tetrahedron, angles 105 to 119°]. In1 and In2 have 4 Te at 2.79 to 2.82 Å [InTe₄ tetrahedron, angles 105 to 120°]. Te1 and Te6 have 2 In at 2.82 Å (105 to 106° apart) and 4 Cs (2 at 3.88 to 3.89 and 2 at 4.50 to 4.55 Å). Te2, Te3, Te4 and Te5 have 1 In at 2.79 Å, 2 Cd at 2.81 to 2.84 Å and 2 Cs at 3.95 to 3.96 Å.", "Formation energy: −0.624 eV per atom, from bcc Cs (space group Im-3m), hcp Cd (space group P6_3/mmc), tetragonal In (space group I4/mmm) and trigonal Te (space group P3_121).", "Magnetism: no moments survive from a start with parallel spins.", "Band gap (AM05): 1.29 eV, direct, at Γ. Spin–orbit coupling, which is left out, may narrow this gap. In our tests on 257 tellurides, pooled over methods from PBE and r²SCAN to hybrids and G₀W₀, it took 0.2 eV off the gap in the median, and up to 0.6."]}, "run_times": {"this_calculation": ["The learned potential PET-MAD, first guess at the structure, which DFT may not use (48 atoms): 14 s on 4 vCPUs (AMD EPYC).", "VASP, AM05 single point (48 atoms, 4 k-points, spin-polarised, light settings): 3.6 h on 32 vCPUs (AMD EPYC).", "The learned potential PET-OMat, finite-difference Hessian to precondition DFT's relaxation, 2 runs (48 atoms): 19 to 21 s each on 4 vCPUs (AMD EPYC).", "VASP, AM05 relaxation, 2 runs (48 atoms): 35 min (4 k-points, 4 steps) and 60 min (15 k-points, 3 steps) on 32 vCPUs (AMD EPYC).", "VASP, AM05 single point with band energies (48 atoms, 9 k-points, bands at 38 k-points): 81 min on 32 vCPUs (AMD EPYC).", "Together these used 208 vCPU-hours."]}}